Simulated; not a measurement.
{"formula": "CrFeCo2", "space_group": "P4/mmm", "property": "magnetocrystalline anisotropy and orbital moments", "method": {"name": "r²SCAN with spin–orbit coupling, in the projected form, by second variation, summed by tetrahedra, without the spins' canting", "program": "dft", "known_error": "On 20 ferromagnetic metals in our tests, given their measured structures and orders, it had the measured easy direction for 16 and the anisotropy constant within a factor of two for 10, but another order can reverse its sign. r²SCAN has no unique form for spins that can tilt. On 60 random magnets with small cells, in the DFT code but with smearing, older PAW data and coarser k-meshes, the spin–orbit part in its multicollinear form, which we trust less, differed from the projected form's by a median of 21%, and had the other sign for 6."}, "notes": ["In the calculated order, spins are opposed in all of the Cr–Fe pairs at 2.52 Å and in all of the Co–Cr pairs at 2.53 Å. The real crystal's pattern can be another.", "The anisotropy field is 2K/M, the magnetic hardness is √(K/μ₀M²), and the bound on the energy product is for a coercivity as large as that field.", "The anisotropy is for 0 K, and includes the dipolar energy. We haven't tested the orbital moments against measurements.", "The remaining notes are on the crystal's structure and ground state.", "r²SCAN puts the magnetic metals Cr, Fe and Co too low in energy beside many of their compounds, so one that has been made can seem unstable, most of all where that element is among its competing phases.", "r²SCAN can give a metal moments that are too large, or that the real one lacks, and can choose the wrong order."], "caution": "Some of these results are doubtful; see the notes after them.", "values": {"anisotropy_constant_MJ_per_m3": 0.16, "anisotropy_energy_meV_per_magnetic_atom": 0.012, "easy_axis": "c", "direction_is_clear_of_the_k_point_error": true, "anisotropy_field_T": 0.86, "magnetic_hardness_parameter": 0.95, "bound_on_the_energy_product_kJ_per_m3": 45, "spin_magnetisation_T": 0.47, "orbital_moments_μB": {"spins along c": {"Cr": -0.006, "Fe": 0.046, "Co": 0.071}, "spins along a": {"Cr": -0.003, "Fe": 0.051, "Co": 0.062}}}, "structure": {"cell": {"a": 3.569, "c": 3.584}, "sites": [["Cr", "1a", 0, 0, 0], ["Fe", "1c", 0.5, 0.5, 0], ["Co", "2e", 0, 0.5, 0.5]], "relaxed_in": "r²SCAN", "starting_structure": "a calculated one from the Alexandria database"}, "ground_state": {"method": "r²SCAN", "program": "dft", "energy_above_hull_meV_per_atom": 203, "magnetic_order": "ferrimagnetic"}, "notes_on_the_results": {"notes": ["Spin–orbit coupling is added to the collinear state by second variation. In r²SCAN the spin moments within atomic spheres are Cr −2.97, Fe 2.72, Co 1.34 μB. The magnetic atoms are taken to be those of Cr, Fe and Co.", "The easy axis is c. Spins at right angles to it, along a, cost 0.0116 meV per magnetic atom more, so K = 0.162 MJ/m³, to within about 0.037 from the k-points and how they are summed.", "In meV per magnetic atom, the energy along a less that along c is made of −0.0150 from spin–orbit coupling in second variation with smearing, +0.0020 from removing the smearing and +0.0245 from the dipolar fields between the atoms (without a sample's shape). Half the change in each element's spin–orbit energy is Cr −0.0036, Fe −0.0383, Co +0.0272. That splits what two elements cause together equally between them, and would add up to the first part if second order were exact.", "Orbital moments are means over a site's atoms, projected on orthogonalised (Löwdin) atomic orbitals, in second variation, and positive where parallel to the atom's spin.", "The elements' parts nearly cancel, so second variation may be far off a self-consistent result.", "The dipolar part is summed over the spin density of the run without spin–orbit coupling. It leaves out each atom's field on itself, taking an atom to be all the points that lie nearest to it.", "In its projected form, r²SCAN sees the spin density only along the direction that is being tested, so a tilt of the spins away from that direction has no exchange field. Symmetry lets the spins cant when they lie along some of these directions. The projected form leaves out the energy of that canting, which can exceed the whole anisotropy, and reverse its sign.", "The finest k-mesh has 6,912 points. The directions' energies are summed on it by tetrahedra, which have no smearing but converge more slowly with the k-mesh. The density, the spin and orbital moments and the elements' shares have a Gaussian smearing of 0.1 eV. The PAW data and the cutoff, of 561 eV, are the defaults of the DFT code."]}, "run_times": {"this_property": ["r²SCAN single point (4 atoms, 864 k-points, spin-polarised): 17 s on 4 vCPUs (Intel Xeon).", "NumPy and SciPy, dipolar sum over the spin density: 2 s on 4 vCPUs (Intel Xeon).", "r²SCAN single point with force-theorem magnetic anisotropy, continued from the converged state (4 atoms, 864 k-points, 6,912-point k-mesh for the non-self-consistent bands, spin-polarised): 1.8 min on 4 vCPUs (Intel Xeon).", "Together these used 8.4 vCPU-minutes."]}}